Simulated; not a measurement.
{"title": "A matched pair for the selective deposition of Ru: Ru(dmbd)(CO)₃, with no inhibitor, on Ru(0001) and on fluorinated Al₂O₃", "precursor": "Ru(dmbd)(CO)₃ [tricarbonyl(2,3-dimethylbutadiene)ruthenium]", "co-reactant": "H₂ [hydrogen]", "series": ["Selective deposition: each precursor, with no inhibitor, on two surfaces. The first is bare Ru(0001), and the second is amorphous Al₂O₃ with 7.2 F per nm²", "Selective deposition: Ru(dmbd)(CO)₃ [tricarbonyl(2,3-dimethylbutadiene)ruthenium], with no inhibitor, on two surfaces. The first is bare Ru(0001), and the second is each member in turn"], "method": "Plane-wave PAW DFT, on periodic slabs. Learned potentials quenched any glass and proposed the poses and paths, and r²SCAN+rVV10 refined the lowest, so it gives the structures, bond lengths and charges. The other functionals' energies are single points on those structures, with hybrids only where the slab has a gap. A lower pose or path may exist, and only a few sorts of first reaction were searched.", "known_errors": "Such calculations failed our test of whether they predict a measured selectivity. A kinetic rule, which we fixed beforehand, turned their energies into a call of growth on one surface, on the other, or with no selectivity. It was right for 22 of 50 published cases (44%), where always saying “no selectivity” is right for 25. Of the 25 selective cases it got 6 and had 3 backwards, and it called 9 of the other 25 selective. Where all the functionals agreed it was right for 19 of 38. On 24 further cases it got 11, as does that same guess. This tests the slabs, the energies and that rule together, and says nothing of any one energy's accuracy. The simpler comparisons of rates that are given here weren't tested themselves, and neither they nor the methods' agreement should be read as a forecast of whether or where a film grows. Each surface is one small, ideal patch, which is taken to stay as it is. A rate is that of the most reactive site that was found, however scarce, so a face with few such sites can seem as reactive as one with many. Steps, grain boundaries, dirt, later reactions, the precursor's decomposition in the gas and the growth of nuclei are left out, so a ratio of first steps' rates isn't a film's selectivity. This method's transition states missed our check against measurements: r²SCAN+rVV10 put 18 of 19, mostly of small molecules on silicon and metals, lower against the gas than experiments do, and was off by 0.38 eV on average (76% of their mean size, or 3.7 decades in a rate at 250 °C), and rev-vdW-DF2 by 0.30 eV (59%). A second check judged r²SCAN+rVV10's mean errors by pass marks that we fixed beforehand. Its measurements are mostly of small molecules, and its desorptions mostly of weakly bound ones, near 200 K. The 55 free-energy barriers to desorption from metals were 22% off, mostly too high, which passes, but is no better than guessing one value for all (rev-vdW-DF2 was 30% off, mostly too low, and misses). Without Au and Ag r²SCAN+rVV10's error is 32%, which would miss. The 31 on bare oxides and graphite were 18% off, which passes (rev-vdW-DF2 was 29% off, and misses). The 20 prefactors of desorption were 1.5 decades off, mostly too high, which only just passes, but is no better than guessing one value for all. The 16 free-energy barriers to a first reaction on metals were 26% off, mostly too low, which misses (rev-vdW-DF2 was 26% off, mostly too low, and misses). The 14 free-energy barriers to a layer's decomposition on metals were 51% off, mostly too high, which misses, and is no better than guessing one value for all (rev-vdW-DF2 was 50% off, and misses). The worst was four times too high, in a perfect layer that left its fragments no free site, and 3 more layers gave no value. The 10 chances that a precursor reacts at a collision were 4.2 decades off, too high in 8, which misses, and is no better than guessing one value for all (rev-vdW-DF2 was 4.0 decades off, too high in 8, and misses). About half of those references are our estimates from the dose that saturates a face, whereas the calculation is for its best site. The 12 chances that H₂ or CH₄ reacts at a collision with a metal were 1.6 decades off, too high in 12, which passes (rev-vdW-DF2 was 1.0 decades off, too high in 10, and passes). The 43 full layers' densities were 27% off, which misses. On metals the outcome was right for 42 of 43 molecules that react on heating, and 18 of 27 that leave whole, which misses. Another 5 of its slowest cases hadn't ended. No rate was checked for a precursor of Mo, Ru or Hf, on a native oxide, or for any precursor on a layer. The fluorinated Al₂O₃ slab isn't in its lowest form. The values here count from the slab as it was prepared, unless they say otherwise.", "definitions": "Energies are electronic ones, in eV, with no zero-point term. A binding energy, a top and a reaction energy count from the surface and the molecule apart, and are negative where they lie lower. A reaction's top is its highest saddle, or what stands in for one, and its products may lie higher still. Its barrier is that top above the whole molecule's bound state, as it's given. No barrier was searched between that state and the gas or a path's start, so the desorption barrier is taken as the binding's size. A reaction's values are those of the site where its path was followed, and its product may lie lower at another. A table of the fastest reaction's rates takes each method's own fastest at each temperature. A star marks what is bound to the surface, and ·H a molecule or ligand that has taken up a hydrogen.", "rates": {"about": "Rates are by transition-state theory, from each named method's energies on r²SCAN+rVV10's structures, with a value for each temperature. The spread is the range of the methods' logarithms. rev-vdW-DF2 and optB88-vdW are close kin, so their agreement shows little. Gases are ideal, with their translation, rigid rotation, symmetry number and spin. Calculated vibrations are r²SCAN+rVV10's harmonic ones, of the whole molecule and of the surface's light atoms that it engages. A small imaginary one counts as real, and any under 50 cm⁻¹ is raised to that. Estimated vibrations come from a rule of ours, which turns a gas's rigid motions into soft vibrations and is fitted to calculated ones, so their prefactors are only typical ones. On 919 calculated states, most of them outside that fit, it misses the free energy's thermal part by 12% on average (about 13-fold in a rate at 280 °C), and by far more with bulky ligands, so it's shifted to match a like calculated state where there is one. Every site is taken to cover 0.2 nm², to match the calculated one, to ignore its neighbours and to trap each molecule that strikes it while it's empty. Desorption follows from that by detailed balance. “At once” marks a constant over kT/h, about 10¹³ s⁻¹, where this theory fails and no spread is given. A reaction's rate is how fast an unreacted site is converted for good, if that were its only reaction. A product can fall back until its by-product leaves, or until a further step uses it up, which is assumed to take a second. Only the time that a site spends unreacted is counted, so a rate can exceed that step's. A reaction with no barrier, whose product lies below the bound molecule, is taken straight from the gas, with no wait as that molecule, so its rate is an upper limit. An H atom that splits off an arriving molecule on a metal is assumed not to return. The rate includes the wait for a molecule, so it can't exceed the collisions, and methods that all reach that limit may still differ on the barrier. Tunnelling, other conformers and a weakly bound molecule's free gliding are left out, so the spread isn't the whole error. These are single steps on an ideal face, and not rates of growth.", "celsius": [150, 250, 350], "pressures_Pa": {"precursor": 10, "co-reactant": 100}}, "surfaces": {"Ru(0001)": {"is": "bare Ru(0001)", "work_function_eV": {"r²SCAN+rVV10": 5.15}}, "fluorinated Al₂O₃": {"is": "amorphous Al₂O₃ with 7.2 F per nm²", "note": "This is one patch of 1.1 nm² of one glass, whose sites differ from each other and from other patches'.", "slab's_band_edges_from_the_vacuum_eV": {"r²SCAN+rVV10": {"highest_filled": -8.38, "lowest_empty": -3.87}, "HSE06-D3(BJ)": {"highest_filled": -9.28, "lowest_empty": -3.71}}}}, "precursor_on_the_clean_surfaces": {"Ru(0001)": {"cell": "1.01 nm², 64 atoms before the gas, 3×3 k-points and 540 eV", "whole_molecule": {"held_by": "9 bonds between its C and the face's Ru, 3 bonds between its O and the face's Ru and 3 bonds between its Ru and the face's Ru", "shortest_distances_Å": {"its C to the face's Ru": 2.13, "its O to the face's Ru": 2.13, "its Ru to the face's Ru": 2.76}, "its_most_stretched_bond": "C–O, by 9%", "bader_charge_of_the_bound_molecule_e": -1.48, "binding_energy_eV": {"r²SCAN+rVV10": -4.14, "rev-vdW-DF2": -3.49, "optB88-vdW": -3.22, "spread": "0.92 eV (22%)"}, "vibrations": "calculated", "desorption": {"log10_prefactor_per_second_at_250_C": 20.8, "log10_rate_constant_per_second": {"r²SCAN+rVV10": [-28.4, -19.0, -12.6], "rev-vdW-DF2": [-20.7, -12.7, -7.4], "optB88-vdW": [-17.4, -10.1, -5.1], "spread": [11.0, 8.9, 7.5]}}}, "fastest_reaction_by_r²SCAN+rVV10_at_250_C": {"equation": "Ru(dmbd)(CO)₃ → Ru(dmbd)(CO)₂* + CO*", "doubts": ["Some of these results are doubtful; see the notes after them."], "sort": "scission of its Ru–CO bond", "bader_charge_of_the_gas's_atoms_at_its_end_e": -1.04, "reaction_energy_eV": {"r²SCAN+rVV10": -4.6, "rev-vdW-DF2": -3.95, "optB88-vdW": -3.8, "spread": "0.80 eV (17%)"}, "vibrations": "calculated", "notes_on_the_results": {"doubts": ["No barrier was found on the path to its product, so its rate is an upper limit.", "Its reaction energy is that of a lower form of the product, to which no way was calculated."]}}, "log10_rate_of_the_fastest_reaction_per_site_per_second": {"r²SCAN+rVV10": [4.2, 4.1, 4.1], "rev-vdW-DF2": [4.2, 4.1, 4.1], "optB88-vdW": [4.2, 4.1, 4.1], "spread": [0.0, 0.0, 0.0]}, "other_reactions": [{"equation": "Ru(dmbd)(CO)₃ → C₉H₉O₃Ru* + H*, by C–H scission", "doubts": ["Some of these results are doubtful; see the notes after them."], "r²SCAN+rVV10": {"top_eV": -3.85, "reaction_energy_eV": -4.82}, "notes_on_the_results": {"doubts": ["In its product's settled form a further bond (Ru–C) is 43% longer than in the gas, and so has all but parted.", "Its reaction energy is that of a lower form of the product, to which no way was calculated."]}}]}, "fluorinated Al₂O₃": {"cell": "1.11 nm², 103 atoms before the gas, 1×1 k-points and 570 eV", "whole_molecule": {"held_by": "1 bond between its O and the face's Al", "shortest_distances_Å": {"its O to the face's Al": 1.98}, "bader_charge_of_the_bound_molecule_e": 0.02, "binding_energy_eV": {"r²SCAN+rVV10": -1.23, "rev-vdW-DF2": -1.07, "optB88-vdW": -1.35, "HSE06-D3(BJ)": -1.25, "ωB97M-V": -1.17, "spread": "0.28 eV (23%)"}, "vibrations": "calculated", "desorption": {"log10_prefactor_per_second_at_250_C": 18.6, "log10_rate_constant_per_second": {"r²SCAN+rVV10": [5.3, 7.9, 9.6], "rev-vdW-DF2": [7.2, 9.4, 10.9], "optB88-vdW": [3.9, 6.7, 8.6], "HSE06-D3(BJ)": [5.1, 7.7, 9.4], "ωB97M-V": [6.0, 8.4, 10.0], "spread": [3.3, 2.7, 2.3]}}}, "fastest_reaction_by_r²SCAN+rVV10_at_250_C": {"equation": "Ru(dmbd)(CO)₃ → Ru(dmbd)(CO)₂* + CO", "sort": "loss of its CO to the gas", "lengths_at_its_top_Å": {"Ru–C, parting": 2.88, "Ru–F, forming": 2.53}, "barrier_eV": {"r²SCAN+rVV10": 1.52, "rev-vdW-DF2": 1.55, "optB88-vdW": 1.49, "HSE06-D3(BJ)": 1.59, "ωB97M-V": 1.37, "spread": "0.22 eV (14%)"}, "top_eV": {"r²SCAN+rVV10": 0.29, "rev-vdW-DF2": 0.47, "optB88-vdW": 0.13, "HSE06-D3(BJ)": 0.34, "ωB97M-V": 0.19, "spread": "0.34 eV (117%)"}, "reaction_energy_with_the_by_product_in_the_gas_eV": {"r²SCAN+rVV10": 0.37, "rev-vdW-DF2": 0.54, "optB88-vdW": 0.26, "HSE06-D3(BJ)": 0.38, "ωB97M-V": 0.19, "spread": "0.35 eV (95%)"}, "desorption_barrier_of_the_by_product_eV": {"r²SCAN+rVV10": 0.2, "rev-vdW-DF2": 0.16, "optB88-vdW": 0.23, "HSE06-D3(BJ)": 0.19, "ωB97M-V": 0.19, "spread": "0.07 eV (35%)"}, "vibrations": "calculated", "log10_prefactor_per_second_at_250_C": 13.7}, "log10_rate_of_the_fastest_reaction_per_site_per_second": {"r²SCAN+rVV10": [-5.3, -4.4, -3.9], "rev-vdW-DF2": [-7.4, -6.2, -5.3], "optB88-vdW": [-3.9, -2.9, -2.6], "HSE06-D3(BJ)": [-5.8, -4.9, -4.2], "ωB97M-V": [-4.1, -3.5, -3.1], "spread": [3.5, 3.3, 2.7]}}}, "co_reactant_on_the_clean_surface": {"Ru(0001)": {"cell": "1.01 nm², 64 atoms before the gas, 3×3 k-points and 510 eV", "doubts": ["Some of these results are doubtful; see the notes after them."], "whole_molecule": {"held_by": "2 bonds between its H and the face's Ru", "shortest_distances_Å": {"its H to the face's Ru": 1.7}, "its_most_stretched_bond": "H–H, by 28%", "bader_charge_of_the_bound_molecule_e": -0.07, "binding_energy_eV": {"r²SCAN+rVV10": -0.68, "rev-vdW-DF2": -0.51, "optB88-vdW": -0.43, "spread": "0.25 eV (37%)"}, "vibrations": "calculated", "desorption": {"log10_prefactor_per_second_at_250_C": 14.7, "log10_rate_constant_per_second": {"r²SCAN+rVV10": [7.1, 8.5, 9.5], "rev-vdW-DF2": [9.1, 10.2, 10.9], "optB88-vdW": [10.1, 11.0, 11.6], "spread": [3.0, 2.5, 2.1]}}}, "fastest_reaction_by_r²SCAN+rVV10_at_250_C": {"equation": "H₂ → H* + H*", "doubts": ["Some of these results are doubtful; see the notes after them."], "sort": "scission of its H–H bond", "lengths_at_its_top_Å": {"H–H, parting": 1.17}, "bader_charge_of_the_gas's_atoms_at_its_end_e": -0.56, "barrier_eV": {"r²SCAN+rVV10": 0.02, "rev-vdW-DF2": 0.03, "optB88-vdW": 0.04, "spread": "0.02 eV"}, "top_eV": {"r²SCAN+rVV10": -0.66, "rev-vdW-DF2": -0.48, "optB88-vdW": -0.38, "spread": "0.28 eV (42%)"}, "reaction_energy_eV": {"r²SCAN+rVV10": -1.38, "rev-vdW-DF2": -1.17, "optB88-vdW": -1.04, "spread": "0.34 eV (25%)"}, "vibrations": "calculated", "notes_on_the_results": {"doubts": ["By r²SCAN+rVV10 at 250 °C its H could return within a second, so its rate holds only if that H is carried off."]}}, "log10_rate_of_the_fastest_reaction_per_site_per_second": {"r²SCAN+rVV10": [6.3, 6.2, 6.2], "rev-vdW-DF2": [6.3, 6.2, 6.2], "optB88-vdW": [6.3, 6.2, 6.2], "spread": [0.0, 0.0, 0.0]}, "notes_on_the_results": {"doubts": ["The bound molecule has a bond far longer than in the gas (H–H, by 28%), so it's only loosely called whole."]}}}, "comparison": {"about": "These are calculated steps on ideal slabs, and no forecast of whether or where a film grows, even where the methods agree. A rule that we built on such steps called 22 of 50 published cases of selective deposition rightly (44%), where always saying “no selectivity” gets 25. What follows comes from the same states as the rates above. The precursor's uptake is how often an empty site gains it for at least a second. Where the bound molecule stays that long, every collision is assumed to count, less any that a calculated saddle before that state turns back. Otherwise it's the collisions times the chance of its likeliest reaction that leaves its central atom there. It has a range where a product can fall back or carry that atom off, or where the whole molecule, if it ignored its neighbours, would fill most sites but leaves within a second, as the further step that uses that state up takes a second or no time. Where r²SCAN+rVV10 has a by-product leave within that second, its calculated exit is the further step, and gives no range.", "log10_of_the_precursor's_uptake_on_Ru(0001)_over_that_on_fluorinated Al₂O₃": {"r²SCAN+rVV10": [9.4, 8.6, 8.0], "rev-vdW-DF2": [11.6, 10.3, 9.4], "optB88-vdW": ["0.0 to 7.6", 7.1, 6.7], "spread": [11.6, 3.2, 2.7]}, "at_250_C": "By r²SCAN+rVV10, on Ru(0001) the precursor binds by 4.1 eV and stays, and is assumed to be taken up at every collision, which is an upper limit, as any barrier on its way in is left out. On fluorinated Al₂O₃ the precursor is taken up by reacting (Ru(dmbd)(CO)₃ → Ru(dmbd)(CO)₂* + CO), at about 10^-4 s⁻¹. Its calculated uptake is at least tenfold faster on Ru(0001) by all 3 methods."}}